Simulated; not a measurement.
{"formula": "NiPtAu2", "space_group": "P4mm", "property": "relaxed structure and formation energy", "method": {"name": "r²SCAN", "program": "dft", "known_error": "On magnetic metals in our tests, it missed measured formation enthalpies by 0.08 eV per atom and volumes by 2% on average. Its competing phases and elements may have used any of our builds. Put on one zero, their energies agreed within 0.13 meV per atom in nine of ten, but about one magnetic run in fifty ended in another state."}, "notes": ["A learned potential took the relaxation's first steps, and DFT finished it. No distortion of lower symmetry was looked for, except any that an order of spins or orbitals brings, so the crystal may be unstable against one.", "The values with spin–orbit coupling rest on a further run, with no atom moved and the spins started along c. All the others leave it out.", "The hull is built from a list of measured and predicted phases of these elements, in the same method. Most of those were relaxed by a learned potential and then loosely by DFT, which in a few left the potential's cell as it was.", "In our tests the cohesive energies of 22 transition metals missed by 0.4 eV per atom on average, and a compound carries its elements' errors in proportion.", "The states at the Fermi level are averaged over about 0.1 eV.", "A label such as Au1 counts that element's sites, in the structure's order.", "The formation energy is relative to ferromagnetic fcc Ni, fcc Pt and fcc Au.", "Our list of phases has no other structure of this formula, so none was compared.", "r²SCAN can give a metal moments that are too large, or that the real one lacks, and can choose the wrong order."], "caution": "Some of these results are doubtful; see the notes after them.", "structure": {"cell": {"a": 2.818, "c": 7.71}, "sites": [["Ni", "1a", 0, 0, 0], ["Pt", "1b", 0.5, 0.5, 0.2095], ["Au", "1a", 0, 0, 0.4823], ["Au", "1b", 0.5, 0.5, 0.7669]], "relaxed_in": "r²SCAN", "before_relaxation": {"source": "a calculated one from the Alexandria database", "space_group": "P4mm", "cell": {"a": 2.833, "c": 7.845}, "sites": [["Ni", "1a", 0, 0, 0], ["Pt", "1b", 0.5, 0.5, 0.211], ["Au", "1a", 0, 0, 0.4825], ["Au", "1b", 0.5, 0.5, 0.7664]]}}, "values": {"formation_energy_eV_per_atom": 0.003, "energy_above_hull_meV_per_atom": 69, "cohesive_energy_eV_per_atom": 4.29, "band_gap_eV": 0.0, "states_at_fermi_level_per_eV_per_atom": 0.7, "unenhanced_sommerfeld_coefficient_mJ_per_K2_per_mol_of_atoms": 1.64, "density_g_per_cm3": 17.57, "volume_Å3_per_atom": 15.3, "magnetic_order": "antiferromagnetic", "kind_of_order_is_decided_in_this_method": false, "net_moment_μB_per_formula_unit": 0.0, "formation_energy_with_spin_orbit_eV_per_atom": 0.0, "band_gap_with_spin_orbit_eV": 0.0, "states_at_fermi_level_with_spin_orbit_per_eV_per_atom": 0.73, "dimensions_of_bonding": 3, "is_polar": true, "nearest_neighbours_Å": {"Ni–Pt": 2.56, "Ni–Au": 2.68, "Au–Au": 2.82}, "neighbours": {"Ni": "4 Pt at 2.56 Å, 4 Au at 2.68 Å and 4 Ni at 2.82 Å [cuboctahedron]", "Pt": "4 Ni at 2.56 Å, 4 Pt at 2.82 Å and 4 Au at 2.90 Å [cuboctahedron]", "Au1": "8 Au (4 at 2.82 and 4 at 2.96 Å) and 4 Pt at 2.90 Å [cuboctahedron]", "Au2": "4 Ni at 2.68 Å and 8 Au (4 at 2.82 and 4 at 2.96 Å) [cuboctahedron]"}, "lowest_mixture_of_other_formulas": [{"formula": "NiPt", "space_group": "P4/mmm", "share_of_atoms": 0.5, "formation_energy_eV_per_atom": -0.132, "structure_is_from": "the Materials Project"}, {"formula": "Au", "share_of_atoms": 0.5}], "energy_above_that_mixture_meV_per_atom": 69}, "notes_on_the_results": {"notes": ["The magnetic order is undecided, since the lowest states are too close to rank with confidence."]}, "run_times": {"relaxation_and_ground_state": ["The learned potential PET-OMat, first guess at the structure, which DFT may not use (4 atoms): 10 s on 4 vCPUs (AMD EPYC).", "r²SCAN single point, 16 runs: from 7 s (4 atoms, 128 k-points, spin-polarised) to 61 s (16 atoms, 162 k-points, spin-polarised, light settings) on 4 vCPUs (AMD EPYC), summing to 5.0 min.", "r²SCAN single point, 6 runs (spin-polarised): from 29 s (16 atoms, 192 k-points, light settings) to 1.8 min (16 atoms, 864 k-points) on 16 vCPUs (AMD EPYC), summing to 4.6 min.", "r²SCAN relaxation (4 atoms, 588 k-points, spin-polarised, 5 steps): 26 s on 4 vCPUs (AMD EPYC).", "r²SCAN relaxation, 4 runs (spin-polarised): from 29 s (4 atoms, 3,456 k-points, 5 steps) to 3.3 min (16 atoms, 864 k-points, 6 steps) on 16 vCPUs (AMD EPYC), summing to 5.5 min.", "r²SCAN single point with band energies (8 atoms, 1,728 k-points, bands at 198 k-points, spin-polarised): 46 s on 16 vCPUs (AMD EPYC).", "r²SCAN single point with density of states (8 atoms, 162 k-points, 1,296-point k-mesh for the density of states, spin-polarised): 18 s on 16 vCPUs (AMD EPYC).", "r²SCAN+SOC single point with density of states (8 atoms, 162 k-points, 1,296-point k-mesh for the density of states): 37 s on 16 vCPUs (AMD EPYC).", "Together these used 3.5 vCPU-hours."]}}